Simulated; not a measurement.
{"material": "amorphous SiO₂/largely crystalline HfO₂ with an oxide layer of 50% In and 50% Th", "family": "dipole layers between amorphous silica and largely crystalline hafnia", "design": {"dopant": "Th", "codopant": "In", "share": 50}, "added_cations_1e14_per_cm2": {"In": 3.63, "Th": 3.63}, "method": "Learned potentials made this structure. NEP89 quenched the two films, and PET-MAD relaxed them, and then, with every mass set to 25 u, melted the middle of the stack at 5000 K, held it at 3200 K for 4.5 ps, cooled it to 1400 K in 9 ps and then to 100 K, and relaxed it. r²SCAN at 500 eV (PAW, Γ point, dipole correction) then relaxed it for up to 12 steps, towards 0.12 eV/Å. Atoms tagged 0 stayed where the potentials put them, and those tagged 2 moved as one body. The undoped stacks' and crystalline oxides' values were calculated beforehand in the DFT code, with the same PAW files. A threshold shift is the vacuum step of a blank, which is the same stack with a layer of HfO₂, less this stack's.", "check_against_measurements": "This method missed its check: for six elements, differences between mean shifts were 0.32 V off, where 0.25 was allowed and predicting no change gives 0.44. That supports a large change's direction, and not its size. The other quantities are unchecked. No measured shift was compared for In. No measured shift was compared for Th.", "limits": "There is no silicon channel, gate metal or fixed charge, and the layer was put at the interface by hand. The potentials have no explicit long-range electrostatics. PET-MAD's energies favour large dipoles more than r²SCAN's do, so it probably exaggerates differences between layers. The slab's free faces can set its gap. The melt's height is fixed by an assumed volume for each oxide, which the added thickness mostly repeats.", "note": "This is one small glass. Its step scatters from glass to glass by 0.6 to 1.2 V, depending on the layer, so only the mean of many is a prediction. A state's shares are as the DFT code divides it among the atoms, and another division would give other shares.", "zero_of_the_shifts": "The blank only adds HfO₂ to HfO₂, which should shift nothing, yet its vacuum step lies 0.26 ± 0.05 V from that of the stack with no layer, for an unknown cause. So the zero of these shifts is unsure by about that much, and those from the blank were mostly more negative than the measured ones. This layer's mean shift is negative from the blank and positive from the stack with no layer, so the calculation doesn't show which way it moves a threshold.", "threshold_shift_of_all_cells_V": {"mean": -0.2, "standard_error": 0.065, "cells": 126, "mean_from_the_stack_with_no_layer": 0.063}, "r2SCAN": {"vacuum_step_hafnia_less_silica_eV": -0.617, "slab_gap_eV": 2.643, "highest_filled_state_shares": {"Si": 0.0, "O": 0.95, "Hf": 0.05, "In": 0.0, "Th": 0.0}, "lowest_empty_state_shares": {"Si": 0.04, "O": 0.49, "Hf": 0.04, "In": 0.4, "Th": 0.03}, "threshold_shift_V": -1.405, "largest_force_left_eV_per_angstrom": 0.057, "dopants": {"In": {"effective_coordination_number": 4.74, "oxygen_bond_angstrom": 2.154, "share_of_its_oxygens_on_Si": 0.31, "share_of_its_oxygens_on_Hf": 0.62}, "Th": {"effective_coordination_number": 5.86, "oxygen_bond_angstrom": 2.359, "share_of_its_oxygens_on_Si": 0.19, "share_of_its_oxygens_on_Hf": 0.62}}, "Si_O_Si_bridges": 43, "oxygens_on_one_Si": 10, "O_O_bonds": 0}, "structure_from_the_learned_potentials": {"cell_angstrom": [10.5, 10.5, 29.0], "elements": "Si O O Si O O Si O O O O O O O O O O O Si Si O Si O O O O Si Si O O Si O O Si Si O Si O Si Si O O O O Si Si O O O O O O O Si Si O O O Si Si Si O O Si O O O Si O O O Si O Hf Hf O Hf O O O Hf O O Hf O O O O O O Hf Hf Hf O O O O Hf O Hf Hf O O Hf Hf O O Hf O Hf Hf O Hf O Hf O Hf O O O O O Hf O O Hf O O O Hf O O O O O O O O O O O Hf O Hf O O O In O Th O O O In O O Th Th Th O O O O O In In", "tags": "1101100101110010011011110110010001000101000001111001001000110110100010101112221221122122211212112222111212211222211211112211221211212112212211121111111111111111111111", "positions_angstrom": [[3.676, 9.664, 11.481], [3.735, 6.708, 9.73], [6.627, 9.704, 5.352], [8.667, 3.61, 11.018], [4.928, 7.489, 20.083], [6.718, 4.893, 7.546], [4.509, 2.993, 8.259], [5.87, 2.958, 9.132], [7.6, 8.615, 7.644], [1.184, 4.512, 13.046], [5.692, 6.028, 11.466], [7.203, 10.297, 9.71], [5.556, 5.339, 5.208], [1.045, 4.351, 5.869], [3.896, 9.902, 9.882], [8.348, 3.036, 8.209], [1.243, 9.675, 5.483], [7.69, 4.57, 10.138], [1.144, 8.094, 11.828], [0.204, 8.68, 6.259], [3.374, 2.233, 14.408], [8.4, 0.495, 10.593], [2.142, 9.388, 12.032], [0.782, 8.26, 10.269], [4.457, 6.346, 7.328], [8.373, 10.245, 12.011], [5.006, 7.219, 10.621], [7.862, 9.688, 6.428], [9.864, 2.401, 6.172], [1.719, 4.716, 10.404], [4.021, 10.445, 8.368], [7.293, 3.114, 5.761], [2.915, 6.08, 5.235], [1.096, 3.264, 9.886], [3.371, 5.82, 8.391], [4.822, 3.277, 6.679], [7.117, 3.914, 8.789], [8.818, 8.192, 9.753], [1.555, 5.878, 6.125], [5.142, 5.112, 12.678], [3.652, 4.265, 8.808], [3.831, 10.454, 5.248], [1.917, 5.953, 7.706], [3.85, 1.557, 8.458], [6.113, 4.17, 6.207], [2.152, 5.168, 11.888], [6.152, 7.827, 9.677], [10.336, 7.999, 12.803], [4.05, 0.452, 12.392], [1.891, 1.73, 6.101], [5.171, 9.845, 7.387], [1.785, 2.115, 10.809], [8.015, 0.734, 6.917], [0.844, 2.901, 6.605], [1.158, 4.789, 14.68], [9.223, 9.119, 5.751], [2.683, 10.059, 7.533], [0.941, 3.118, 8.219], [10.188, 9.016, 9.373], [7.376, 8.735, 9.223], [2.395, 0.167, 6.046], [4.552, 8.322, 11.741], [5.123, 5.909, 14.101], [8.362, 2.306, 6.738], [9.806, 0.076, 9.813], [4.749, 7.971, 5.329], [0.517, 7.113, 5.867], [4.431, 6.442, 5.714], [4.778, 1.068, 17.147], [0.293, 8.938, 7.866], [10.09, 3.501, 10.364], [5.069, 9.499, 5.788], [7.694, 4.804, 18.246], [7.504, 3.246, 14.086], [9.984, 10.372, 18.148], [3.777, 8.97, 21.972], [4.895, 7.222, 22.261], [6.26, 0.219, 23.733], [2.13, 3.876, 19.411], [3.776, 5.475, 21.973], [4.892, 0.22, 22.258], [7.692, 5.049, 14.872], [2.993, 9.211, 18.538], [7.558, 8.964, 23.362], [3.777, 1.973, 21.971], [0.406, 0.128, 19.983], [9.028, 5.468, 21.973], [6.304, 1.965, 21.775], [8.702, 0.214, 23.784], [2.907, 1.409, 18.833], [8.905, 5.3, 16.482], [2.31, 8.969, 23.366], [0.946, 5.4, 19.636], [3.453, 3.722, 23.785], [7.328, 7.153, 19.572], [6.108, 9.106, 17.527], [8.702, 3.713, 23.782], [4.892, 3.723, 22.259], [8.707, 7.216, 23.79], [7.555, 1.964, 23.359], [8.598, 3.087, 18.603], [2.339, 6.761, 19.539], [8.934, 0.24, 16.396], [2.307, 1.971, 23.361], [3.081, 10.448, 17.093], [1.011, 3.721, 23.735], [9.029, 8.964, 21.972], [1.588, 8.545, 19.722], [4.76, 3.69, 17.71], [10.146, 7.216, 22.264], [10.142, 3.716, 22.259], [1.058, 8.959, 21.782], [7.557, 5.465, 23.362], [5.215, 0.191, 20.051], [6.224, 8.953, 19.57], [3.459, 7.223, 23.792], [1.258, 2.137, 19.673], [5.228, 6.182, 16.854], [8.716, 4.314, 12.499], [2.523, 5.339, 15.278], [6.306, 8.962, 21.778], [6.265, 7.216, 23.735], [4.886, 1.983, 19.036], [7.076, 1.824, 18.521], [6.261, 3.719, 23.733], [2.307, 5.471, 23.365], [5.043, 3.642, 20.181], [1.054, 1.964, 21.777], [10.046, 3.654, 20.093], [10.375, 1.743, 15.655], [6.305, 5.466, 21.777], [8.193, 7.166, 16.756], [1.055, 5.465, 21.779], [0.3, 8.582, 18.112], [10.305, 1.949, 18.196], [3.453, 0.222, 23.783], [9.027, 1.964, 21.969], [6.147, 2.338, 15.24], [1.016, 7.216, 23.74], [1.011, 0.221, 23.734], [8.376, 9.456, 18.946], [8.991, 7.47, 18.63], [10.216, 5.713, 18.013], [10.143, 0.215, 22.26], [5.974, 3.742, 12.874], [10.321, 5.726, 14.938], [0.594, 0.75, 13.988], [4.816, 0.702, 14.394], [10.318, 7.21, 20.2], [5.574, 5.551, 19.097], [2.024, 6.763, 12.056], [8.118, 2.059, 10.989], [0.872, 3.382, 15.396], [2.118, 1.585, 12.809], [8.892, 3.216, 16.565], [3.629, 4.656, 12.268], [4.388, 4.169, 15.667], [8.929, 9.814, 13.97], [5.925, 7.826, 15.569], [7.796, 7.8, 13.986], [1.134, 0.399, 16.702], [3.983, 9.539, 15.49], [6.647, 10.102, 14.8], [8.8, 1.757, 14.23], [8.99, 6.274, 13.349], [6.811, 0.599, 16.735]]}, "structure_after_r2SCAN": {"cell_angstrom": [10.5, 10.5, 29.0], "elements": "Si O O Si O O Si O O O O O O O O O O O Si Si O Si O O O O Si Si O O Si O O Si Si O Si O Si Si O O O O Si Si O O O O O O O Si Si O O O Si Si Si O O Si O O O Si O O O Si O Hf Hf O Hf O O O Hf O O Hf O O O O O O Hf Hf Hf O O O O Hf O Hf Hf O O Hf Hf O O Hf O Hf Hf O Hf O Hf O Hf O O O O O Hf O O Hf O O O Hf O O O O O O O O O O O Hf O Hf O O O In O Th O O O In O O Th Th Th O O O O O In In", "tags": "1101100101110010011011110110010001000101000001111001001000110110100010101112221221122122211212112222111212211222211211112211221211212112212211121111111111111111111111", "positions_angstrom": [[3.705, 9.569, 11.448], [3.711, 6.704, 9.724], [6.627, 9.704, 5.352], [8.687, 3.491, 10.975], [4.98, 7.164, 19.906], [6.718, 4.893, 7.546], [4.509, 2.993, 8.259], [5.868, 2.969, 9.134], [7.6, 8.615, 7.644], [1.259, 4.282, 12.993], [5.706, 5.911, 11.349], [7.168, 10.254, 9.669], [5.556, 5.339, 5.208], [1.045, 4.351, 5.869], [3.907, 9.841, 9.854], [8.348, 3.036, 8.209], [1.243, 9.675, 5.483], [7.755, 4.527, 10.128], [1.178, 7.964, 11.797], [0.204, 8.68, 6.259], [3.407, 2.062, 14.364], [8.357, 0.419, 10.58], [2.19, 9.241, 11.992], [0.778, 8.175, 10.247], [4.457, 6.346, 7.328], [8.288, 10.116, 11.956], [5.024, 7.151, 10.582], [7.862, 9.688, 6.428], [9.864, 2.401, 6.172], [1.657, 4.65, 10.372], [4.021, 10.445, 8.368], [7.293, 3.114, 5.761], [2.915, 6.08, 5.235], [1.117, 3.172, 9.869], [3.371, 5.82, 8.391], [4.822, 3.277, 6.679], [7.117, 3.914, 8.789], [8.811, 8.14, 9.737], [1.555, 5.878, 6.125], [5.175, 4.956, 12.542], [3.652, 4.265, 8.808], [3.831, 10.454, 5.248], [1.917, 5.953, 7.706], [3.85, 1.557, 8.458], [6.113, 4.17, 6.207], [2.172, 5.03, 11.848], [6.153, 7.757, 9.622], [10.365, 7.864, 12.76], [4.083, 0.36, 12.337], [1.891, 1.73, 6.101], [5.171, 9.845, 7.387], [1.88, 2.042, 10.743], [8.015, 0.734, 6.917], [0.844, 2.901, 6.605], [1.202, 4.583, 14.626], [9.223, 9.119, 5.751], [2.683, 10.059, 7.533], [0.941, 3.118, 8.219], [10.185, 8.966, 9.378], [7.37, 8.692, 9.215], [2.395, 0.167, 6.046], [4.614, 8.249, 11.712], [5.13, 5.751, 13.956], [8.362, 2.306, 6.738], [9.786, 0.021, 9.822], [4.749, 7.971, 5.329], [0.517, 7.113, 5.867], [4.431, 6.442, 5.714], [4.827, 0.748, 16.948], [0.293, 8.938, 7.866], [10.099, 3.259, 10.352], [5.069, 9.499, 5.788], [7.726, 4.46, 18.104], [7.539, 3.003, 13.947], [10.056, 10.027, 17.975], [3.876, 8.611, 21.789], [4.993, 6.862, 22.078], [6.358, -0.14, 23.55], [2.196, 3.51, 19.24], [3.874, 5.116, 21.79], [4.991, -0.139, 22.075], [7.69, 4.788, 14.769], [3.059, 8.852, 18.326], [7.657, 8.605, 23.179], [3.876, 1.613, 21.788], [0.466, -0.221, 19.802], [9.126, 5.108, 21.79], [6.402, 1.605, 21.592], [8.801, -0.145, 23.601], [2.956, 1.047, 18.653], [8.921, 4.999, 16.363], [2.408, 8.61, 23.183], [1.023, 5.042, 19.452], [3.552, 3.363, 23.602], [7.387, 6.821, 19.41], [6.156, 8.808, 17.373], [8.801, 3.354, 23.6], [4.99, 3.364, 22.076], [8.806, 6.857, 23.607], [7.653, 1.605, 23.176], [8.646, 2.757, 18.452], [2.407, 6.397, 19.29], [8.992, -0.067, 16.236], [2.405, 1.612, 23.178], [3.118, 10.125, 16.923], [1.109, 3.362, 23.552], [9.127, 8.605, 21.789], [1.676, 8.178, 19.524], [4.788, 3.365, 17.557], [10.245, 6.857, 22.081], [10.241, 3.357, 22.076], [1.156, 8.6, 21.598], [7.656, 5.106, 23.179], [5.28, -0.147, 19.871], [6.291, 8.621, 19.412], [3.557, 6.864, 23.609], [1.31, 1.784, 19.495], [5.287, 5.87, 16.711], [8.786, 4.156, 12.457], [2.567, 5.151, 15.191], [6.404, 8.603, 21.594], [6.364, 6.857, 23.552], [4.923, 1.657, 18.856], [7.127, 1.499, 18.365], [6.359, 3.36, 23.55], [2.405, 5.112, 23.182], [5.135, 3.282, 20.01], [1.152, 1.605, 21.594], [10.124, 3.297, 19.917], [10.436, 1.514, 15.561], [6.403, 5.107, 21.594], [8.246, 6.858, 16.636], [1.154, 5.106, 21.596], [0.366, 8.241, 17.926], [10.356, 1.616, 18.006], [3.551, -0.137, 23.6], [9.125, 1.604, 21.786], [6.174, 2.123, 15.078], [1.114, 6.856, 23.557], [1.11, -0.138, 23.551], [8.434, 9.132, 18.775], [9.056, 7.152, 18.492], [10.263, 5.365, 17.861], [10.241, -0.144, 22.076], [6.014, 3.597, 12.742], [10.349, 5.503, 14.839], [0.659, 0.597, 13.868], [4.843, 0.495, 14.34], [10.415, 6.856, 20.021], [5.618, 5.215, 18.932], [2.038, 6.621, 12.044], [8.049, 1.976, 10.987], [0.907, 3.183, 15.356], [2.157, 1.517, 12.748], [8.92, 2.912, 16.431], [3.664, 4.504, 12.128], [4.439, 3.93, 15.519], [8.944, 9.622, 13.88], [5.935, 7.556, 15.423], [7.802, 7.59, 13.884], [1.18, 0.074, 16.529], [4.02, 9.249, 15.31], [6.674, 9.876, 14.677], [8.845, 1.529, 14.125], [9.013, 6.092, 13.29], [6.874, 0.27, 16.623]]}, "run_times": ["melt and quench of 2 cells with the learned potential PET-MAD, 64 runs (166 atoms): 2,127 to 7,478 s each on 4 vCPUs (AMD EPYC, Intel Xeon).", "r²SCAN relaxation, 128 runs (166 atoms): 109 to 1,569 s each on 16 vCPUs (AMD EPYC, Intel Xeon).", "HSE06 single point, 4 runs (166 atoms): 486 to 1,029 s each on 16 vCPUs (AMD EPYC, Intel Xeon)."]}